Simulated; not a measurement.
{"formula": "FePO4", "space_group": "P6_422", "property": "infrared spectrum", "method": {"name": "r²SCAN+U (U = 2.5 eV on Fe), from the harmonic vibrations at Γ and the Born charges, with those charges from Berry phases, and with the electronic permittivity in HSE06", "program": "dft", "known_error": "In our tests of r²SCAN on 200 measured infrared and Raman lines of 41 crystals, half of the frequencies were within 1.6% and nine in ten within 7%, soft ones worst, but no intensity was compared with a measurement; none of those tests was on a magnet."}, "notes": ["In our tests HSE06's electronic permittivity was 5% below the measured one in MnO, and 7 to 25% below PBEsol+U's in four oxides.", "By symmetry, the optical modes are 3A1 + 8E2, seen in Raman spectra alone; 4A2, seen in infrared spectra alone; 9E1, seen in both Raman and infrared spectra; and 5B1 + 5B2, seen in neither.", "Only a few kinds of bond are examined in naming a mode's motion, so it may also stretch others.", "The lines are at their harmonic, transverse frequencies, and a negative one is imaginary. Stability away from Γ wasn't calculated. Intensities are areas, averaged over directions and for a mole of the formula as it's written. A relative one has the largest as 100, and is null where symmetry forbids the line. Brackets give the direction of the field that is absorbed. Only the main shares of the kinetic energy are given.", "The remaining notes are on the crystal's structure and ground state.", "A real form can lie above another if it is made at high pressure or temperature. DFT can also misrank two forms, as r²SCAN puts rutile above anatase, and hcp Co above bcc.", "In our tests on oxides, the gap in r²SCAN with a U missed measured ones by 0.5 eV on average, and was about as often too wide as too narrow.", "r²SCAN+U can choose the wrong magnetic order, or give one to a crystal that really has none."], "caution": "Some of these results are doubtful; see the notes after them.", "structure": {"cell": {"a": 5.327, "c": 11.759}, "sites": [["Fe", "3c", 0.5, 0, 0], ["P", "3d", 0.5, 0, 0.5], ["O", "12k", 0.1867, 0.4225, 0.7589]], "relaxed_in": "r²SCAN+U (U = 2.5 eV on Fe)", "starting_structure": "a calculated one from the Materials Project"}, "values": {"infrared_active_lines": 13, "strongest_line_cm-1": null, "as_calculated_for_the_unstable_structure": {"strongest_line_cm-1": 1023, "its_intensity_km_per_mol": 3267, "total_intensity_km_per_mol": 7322, "highest_polar_longitudinal_frequency_cm-1": 1211, "lines": [{"frequency_cm-1": -75, "symmetry": "B1", "relative_intensity": null, "raman_active": false, "kinetic_energy": "O 88%", "motion": "turns PO₄ groups"}, {"frequency_cm-1": -71, "symmetry": "E1 (⊥ c)", "relative_intensity": 0, "raman_active": true, "kinetic_energy": "O 94%", "motion": "turns PO₄ groups"}, {"frequency_cm-1": -26, "symmetry": "B2", "relative_intensity": null, "raman_active": false, "kinetic_energy": "O 59%, Fe 26%, P 16%"}, {"frequency_cm-1": 9, "symmetry": "E1 (⊥ c)", "relative_intensity": 0, "raman_active": true, "kinetic_energy": "O 93%", "motion": "turns PO₄ groups"}, {"frequency_cm-1": 105, "symmetry": "A2 (∥ c)", "relative_intensity": 0, "raman_active": false, "kinetic_energy": "O 90%", "motion": "turns PO₄ groups"}, {"frequency_cm-1": 109, "symmetry": "E1 (⊥ c)", "relative_intensity": 0, "raman_active": true, "kinetic_energy": "O 50%, Fe 32%, P 18%"}, {"frequency_cm-1": 120, "symmetry": "B1", "relative_intensity": null, "raman_active": false, "kinetic_energy": "O 74%, P 25%", "motion": "shifts PO₄ groups"}, {"frequency_cm-1": 121, "symmetry": "E2", "relative_intensity": null, "raman_active": true, "kinetic_energy": "O 84%", "motion": "turns PO₄ groups"}, {"frequency_cm-1": 178, "symmetry": "B2", "relative_intensity": null, "raman_active": false, "kinetic_energy": "O 67%, Fe 30%", "motion": "turns PO₄ groups"}, {"frequency_cm-1": 220, "symmetry": "E2", "relative_intensity": null, "raman_active": true, "kinetic_energy": "O 49%, Fe 46%"}, {"frequency_cm-1": 238, "symmetry": "B1", "relative_intensity": null, "raman_active": false, "kinetic_energy": "Fe 80%, O 19%"}, {"frequency_cm-1": 269, "symmetry": "E1 (⊥ c)", "relative_intensity": 7, "raman_active": true, "kinetic_energy": "Fe 69%, O 31%"}, {"frequency_cm-1": 336, "symmetry": "A2 (∥ c)", "relative_intensity": 13, "raman_active": false, "kinetic_energy": "O 63%, Fe 37%"}, {"frequency_cm-1": 356, "symmetry": "E2", "relative_intensity": null, "raman_active": true, "kinetic_energy": "O 87%", "motion": "bends PO₄ groups"}, {"frequency_cm-1": 361, "symmetry": "A1", "relative_intensity": null, "raman_active": true, "kinetic_energy": "O 100%", "motion": "bends PO₄ groups"}, {"frequency_cm-1": 372, "symmetry": "E2", "relative_intensity": null, "raman_active": true, "kinetic_energy": "O 90%", "motion": "bends PO₄ groups"}, {"frequency_cm-1": 382, "symmetry": "E1 (⊥ c)", "relative_intensity": 18, "raman_active": true, "kinetic_energy": "O 73%, Fe 27%"}, {"frequency_cm-1": 383, "symmetry": "B2", "relative_intensity": null, "raman_active": false, "kinetic_energy": "O 77%, Fe 23%"}, {"frequency_cm-1": 410, "symmetry": "A1", "relative_intensity": null, "raman_active": true, "kinetic_energy": "O 100%", "motion": "bends PO₄ groups"}, {"frequency_cm-1": 421, "symmetry": "E2", "relative_intensity": null, "raman_active": true, "kinetic_energy": "O 73%, Fe 27%", "motion": "bends PO₄ groups"}, {"frequency_cm-1": 561, "symmetry": "E1 (⊥ c)", "relative_intensity": 0, "raman_active": true, "kinetic_energy": "P 50%, O 33%, Fe 17%", "motion": "bends PO₄ groups"}, {"frequency_cm-1": 573, "symmetry": "B2", "relative_intensity": null, "raman_active": false, "kinetic_energy": "P 47%, O 31%, Fe 21%", "motion": "bends PO₄ groups"}, {"frequency_cm-1": 579, "symmetry": "E2", "relative_intensity": null, "raman_active": true, "kinetic_energy": "O 51%, P 45%", "motion": "bends PO₄ groups"}, {"frequency_cm-1": 592, "symmetry": "A2 (∥ c)", "relative_intensity": 0, "raman_active": false, "kinetic_energy": "P 45%, O 37%, Fe 18%", "motion": "bends PO₄ groups"}, {"frequency_cm-1": 636, "symmetry": "B1", "relative_intensity": null, "raman_active": false, "kinetic_energy": "O 50%, P 39%", "motion": "bends PO₄ groups"}, {"frequency_cm-1": 650, "symmetry": "E1 (⊥ c)", "relative_intensity": 2, "raman_active": true, "kinetic_energy": "O 48%, P 39%", "motion": "bends PO₄ groups"}, {"frequency_cm-1": 1020, "symmetry": "B2", "relative_intensity": null, "raman_active": false, "kinetic_energy": "O 66%, P 34%", "motion": "stretches P–O antisymmetrically"}, {"frequency_cm-1": 1023, "symmetry": "E1 (⊥ c)", "relative_intensity": 100, "raman_active": true, "kinetic_energy": "O 66%, P 34%", "motion": "stretches P–O antisymmetrically"}, {"frequency_cm-1": 1030, "symmetry": "A2 (∥ c)", "relative_intensity": 63, "raman_active": false, "kinetic_energy": "O 68%, P 32%", "motion": "stretches P–O antisymmetrically"}, {"frequency_cm-1": 1041, "symmetry": "E1 (⊥ c)", "relative_intensity": 21, "raman_active": true, "kinetic_energy": "O 68%, P 31%", "motion": "stretches P–O antisymmetrically"}, {"frequency_cm-1": 1046, "symmetry": "B1", "relative_intensity": null, "raman_active": false, "kinetic_energy": "O 69%, P 31%", "motion": "stretches P–O antisymmetrically"}, {"frequency_cm-1": 1101, "symmetry": "E2", "relative_intensity": null, "raman_active": true, "kinetic_energy": "O 98%", "motion": "stretches P–O symmetrically"}, {"frequency_cm-1": 1103, "symmetry": "A1", "relative_intensity": null, "raman_active": true, "kinetic_energy": "O 100%", "motion": "stretches P–O symmetrically"}, {"frequency_cm-1": 1202, "symmetry": "E2", "relative_intensity": null, "raman_active": true, "kinetic_energy": "O 67%, P 32%", "motion": "stretches P–O antisymmetrically"}]}}, "ground_state": {"method": "r²SCAN+U", "program": "dft", "energy_above_hull_meV_per_atom": 39, "magnetic_order": "antiferromagnetic"}, "notes_on_the_results": {"notes": ["No line or strength counts as a value, since the structure is unstable.", "The Born charges, as means over directions and each element's atoms, are 3.36 for Fe, 4.80 for P and −2.04 for O. A line's dipole needn't follow from the mean Born charges, since their principal values run from −4.04 to −1.00 for O.", "An imaginary frequency means that in r²SCAN+U the crystal would distort along that vibration. Moving the atoms along the vibration at 75i cm⁻¹ would lower the space group to P3_121.", "The remaining notes are on the crystal's structure and ground state.", "The crystal lies 39 meV per atom above another structure of this formula, one from the Materials Project in space group P-1.", "Another structure of this formula, a measured one (COD 1518115) in space group P3_121, lies 23 meV per atom below the crystal."]}, "run_times": {"this_property": ["r²SCAN+U finite-difference Γ-point phonons with their ground state (36 atoms, 25 k-points, spin-polarised): 11 min on 16 vCPUs (Intel Xeon).", "r²SCAN+U single point with Berry-phase polarisation, 11 runs (36 atoms, 50 k-points, spin-polarised): 16 to 68 s each on 16 vCPUs (AMD EPYC), summing to 8.1 min.", "HSE06 single point (36 atoms, 9 k-points, spin-polarised): 25 s on 16 vCPUs (AMD EPYC).", "HSE06 DFPT permittivity and Born charges with their ground state (36 atoms, 9 k-points, further k-points of its own for the field's response, spin-polarised): 3.2 min on 32 vCPUs (AMD EPYC).", "Together these used 6.8 vCPU-hours."]}}